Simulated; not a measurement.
{"formula": "InCr2F6", "space_group": "C2", "property": "lattice thermal conductivity", "of": {"temperature_K": 600}, "method": {"name": "the phonons' Boltzmann equation with three-phonon, four-phonon and isotope scattering but none by spins, and wave-like tunnelling between branches, on forces from r²SCAN+U", "program": "The DFT code, phono3py 4.13 and FourPhonon 1.3, with our own scripts for the force constants", "known_error": "In our tests near 300 K, some in PBEsol, crystals that were too anharmonic for this method or had imaginary modes came out at 0.3 to 4 times the measured value."}, "notes": ["The crystal is taken as perfectly ordered, and any mixing of its elements on one kind of site, as in a solid solution, would usually lower the conductivity, and greatly if their masses differ widely.", "The forces are those of the antiferromagnetic state that was calculated, at 0 K. Heat that the spins carry is left out, and so is their scattering of phonons. That scattering would lower the lattice's part, above all where the spins are disordered. In our test at 300 K, MnF₂, MnO and MnTe, and NiO and Fe₂O₃ with a U, came out at 0.7 to 1.4 times their measured conductivities, but Cr₂O₃ at 3.4 times.", "An element's sites are numbered in the order in which the structure lists them.", "Wavevectors q are in the reciprocal axes of the conventional cell. After ≡ comes the shortest equivalent one.", "The remaining notes are on the crystal's structure and ground state.", "In our tests on five chlorides and bromides, the gap in r²SCAN with a U was up to 1.5 eV too narrow. We have tested no fluoride, whose gap may be several eV too narrow.", "r²SCAN+U can choose the wrong magnetic order, or give one to a crystal that really has none."], "caution": "Some of these results are doubtful; see the notes after them.", "structure": {"cell": {"a": 5.642, "b": 9.044, "c": 5.865, "beta": 91.29}, "sites": [["In", "2a", 0, 0, 0], ["Cr", "2b", 0, 0.3257, 0.5], ["Cr", "2b", 0, 0.662, 0.5], ["F", "4c", 0.1227, 0.49, 0.6835], ["F", "4c", 0.1374, 0.1841, 0.6997], ["F", "4c", 0.2029, 0.815, 0.6568]], "relaxed_in": "r²SCAN+U (U = 1 eV on Cr)", "starting_structure": "a calculated one from the Alexandria database"}, "values": {"conductivity_W_per_m_K": null}, "ground_state": {"method": "r²SCAN+U", "program": "dft", "energy_above_hull_meV_per_atom": 87, "magnetic_order": "antiferromagnetic", "kind_of_order_is_decided_in_this_method": false}, "notes_on_the_results": {"notes": ["The conductivity isn't settled, since at 600 K the calculated widths of its phonons are on average 16.3% of their frequencies, counting none as over 100%, and we trust this perturbation theory only up to 8%. Without four-phonon scattering, whose calculated rates are unsure once they are so high, the mean width would be 8.7%. The fitted force constants give no imaginary phonon.", "The solution itself came to 0.66 W/(m K), as a mean over directions. That and the figures below may be far off, and count as no values. In our tests, crystals that were too anharmonic mostly came out at 0.4 to 0.9 times their measured conductivities, but CuI at 4 times. The force constants were fitted to the forces in 78 randomly displaced supercells, with Born charges found by perturbation theory with PBEsol+U, on the crystal as relaxed in that, with a U of 2.8 eV on Cr.", "By direction, the solution came to 0.73 W/(m K) along a, 0.84 along b and 0.41 along c, and its principal values are 0.40, 0.74 and 0.84. The lowest lies 9° from c.", "The heat capacity is 2.39 MJ/(m³ K). In displacements as large as classical thermal motion's, the cubic forces are 29% of the harmonic ones. The strongest bonds set that figure, which says little of a loosely held atom. Over all the modes, most of which carry little heat, the phonons' widths are on average 16.3% of their frequencies, and would be 8.7% without four-phonon scattering. Four-phonon collisions make 38% of the scattering of those that carry the heat.", "Half of the heat is carried by phonons below 41 cm⁻¹, and nine tenths below 334, in a spectrum that reaches 573 and whose widest gap runs from 342 to 387. Half is carried by free paths of over 1.0 nm, in modes that hold 2.5% of the heat capacity. Half is carried by phonons that are faster than 1.5 km/s, and half by those that live longer than 0.85 ps. These medians follow whichever modes still carry the heat, so more scattering can raise them. Those figures are of the mean over directions. In the worst one, half of the heat is carried by modes that hold 0.58% of the heat capacity, and the carriers' velocities have a median component that way of 1.1 km/s, and their lifetimes a median of 1.2 ps. In the best, those are 1.4%, 1.3 km/s and 0.80 ps.", "By frequency, in steps of 100 cm⁻¹ from zero, the shares of the heat are 70, 14, 5, 1, 4 and 6%. By branch, counted from the lowest at each wavevector, the first 6 carry 18, 26, 17, 2, 2 and 4%, and the other 21 together 32%.", "These are the 8 modes with the largest shares of the heat on this mesh of 1,134 wavevectors, each with its number of equivalent wavevectors, its frequency, speed and lifetime, and their joint share: branch 3 at q = (0, 1/7, 0), ×2, 22 cm⁻¹, 4.0 km/s, 4.8 ps, 2.6%; branch 3 at q = (1/9, 1/7, 0), ×4, 32 cm⁻¹, 3.5 km/s, 1.9 ps, 1.6%; branch 2 at q = (0, 1/7, 1/9), ×4, 15 cm⁻¹, 1.6 km/s, 8.1 ps, 1.6%; branch 3 at q = (0, 1/7, 1/9), ×4, 27 cm⁻¹, 3.4 km/s, 1.9 ps, 1.5%; branch 3 at q = (1/9, 0, 0), ×2, 25 cm⁻¹, 3.7 km/s, 2.1 ps, 1.3%; branch 3 at q = (1/9, 1/7, −1/9), ×4, 38 cm⁻¹, 3.1 km/s, 2.1 ps, 1.3%; branch 1 at q = (0, 1/7, 1/9), ×4, 12 cm⁻¹, 1.9 km/s, 4.6 ps, 1.2%; branch 3 at q = (0, 0, 1/9), ×2, 19 cm⁻¹, 2.9 km/s, 3.1 ps, 1.2%. The modes nearest Γ also stand for the longer waves that the mesh misses, so their shares, and those of the lowest frequencies, depend on the mesh. The four-phonon rates are sampled at random, so the lifetime and share of a mode that is scattered mostly that way can be far off.", "It would be 26% higher without four-phonon scattering, the same with one isotope of each element, and the same by relaxation times, which treat every collision as resisting the flow. Tunnelling between modes gives 67% of it, or 0.44 W/(m K), which is left out of the shares of the heat above. Our own correction for the longest sound waves, which phono3py's mesh samples poorly, gives 3% of the conductivity. In grains of 100 nm, whose walls scatter every phonon, it is 0.65 W/(m K), or 98% as much. That includes 0.44 W/(m K) of tunnelling, which was calculated again with the walls' scattering added to the modes' widths. Of the heat in those grains, tunnelling aside, half is carried below 41 cm⁻¹ and nine tenths below 393, and the lowest three branches carry 60%. With tunnelling, the conductivity within such a grain is 0.72 W/(m K) along a, 0.83 along b and 0.40 along c. Tunnelling isn't calculated again for the mean values without four-phonon scattering and with one isotope of each element, but is held at 0.44 W/(m K).", "By the fitted force constants, the lowest optical mode at Γ is 57 cm⁻¹, with 65% of its kinetic energy on In, 20% on F and 15% on Cr; and the lowest mode of the waves that double the cell, at the zone-boundary point q = (1, 0, 0) ≡ (0, 1, 0), is 26 cm⁻¹, with 67% of its kinetic energy on F (42% on F2 and 17% on F3) and 24% on Cr (19% on Cr1). Under 40 cm⁻¹ the fit can be off by tens of cm⁻¹, and can hide a weak instability. A mode can be low because its atoms are heavy, so these shares needn't show which atom is held most loosely.", "At 600 K its phonons are strongly damped. Heat then also shifts their frequencies, which is left out, and can change the value by a third or more.", "A separate calculation of its harmonic spectrum, by frozen waves, found no imaginary mode at its own wavevectors.", "The remaining notes are on the crystal's structure and ground state.", "The magnetic order is undecided, since the lowest states are too close to rank with confidence.", "The gap depends on the order: in r²SCAN+U and on the same k-points, another state, with a net moment of 7.0 μB per formula unit, has a gap that is 0.12 eV narrower."]}, "run_times": {"this_property": ["Drawing of randomly displaced supercells: 2 s on 4 vCPUs (Intel Xeon).", "r²SCAN+U single point, 82 runs (spin-polarised): from 14 s (54 atoms, 6 k-points) to 3.8 min (90 atoms, 9 k-points) on 16 vCPUs, summing to 77 min.", "PBEsol+U single point, 4 runs (18 atoms, spin-polarised): from 9 s to 23 s (both of those: 32 k-points) on 4 vCPUs, summing to 64 s.", "PBEsol+U search for the lowest filling of the orbitals, 2 runs (18 atoms, 12 k-points, spin-polarised, light settings): 14 to 29 s each on 4 vCPUs (Intel Xeon).", "PBEsol+U relaxation, 2 runs (18 atoms, spin-polarised): 13 s (32 k-points, 9 steps) and 19 s (147 k-points, 2 steps) on 16 vCPUs.", "PBEsol+U single point with band energies, 2 runs (18 atoms, 147 k-points, spin-polarised): 20 s (bands at 31 k-points) and 48 s (bands at 80 k-points) on 16 vCPUs.", "PBEsol+U DFPT permittivity and Born charges with their ground state (18 atoms, 60 k-points, further k-points of its own for the field's response, spin-polarised): 23 s on 16 vCPUs (AMD EPYC).", "phono3py and FourPhonon, phonon Boltzmann transport with three-phonon scattering and randomly sampled four-phonon processes, after a fit of force constants to given forces (9 atoms, 1,134 three-phonon q-points): 7.0 min on 16 vCPUs (Intel Xeon).", "Together these used 23 vCPU-hours."]}}